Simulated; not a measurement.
{"formula": "In6TeO12", "space_group": "R-3", "property": "point defect", "of": {"defect": "interstitial H"}, "method": {"name": "DD-RSH-CAM supercell at one k-point, with the atoms held where r²SCAN left them after a search in PBEsol, and corrected for its size", "program": "VASP 6.6.1, with our DFT code for the band gap and the permittivities, and pydefect 0.10.1 for the correction", "known_error": "Hydrogen's levels were 0.13 eV from measured ones on average in eight semiconductors."}, "notes": ["Charges from +1 to −1 were calculated, in a supercell of 76 atoms whose images lie 9.5 Å apart. There, at one mean-value k-point, away from Γ, VASP relaxed twelve defect structures with PBEsol, and then, with r²SCAN, the best at each charge that the defect held. A relaxation stops, often at its first step in the second functional, once it is predicted to gain under 4 meV more in the first or 8 meV in the second, and that gain is counted. One that runs out of steps may have up to 50 meV left. The size correction (after Kumagai and Oba) uses a static permittivity of 14.0 to 15.0 by axis.", "VASP then ran DD-RSH-CAM on three of the defect's structures and on the perfect cell, with the atoms held. Those are the states that were stable in r²SCAN or might become so, and the hybrid hasn't tested any other charge. The valence-band top is the perfect cell's highest level, moved by r²SCAN's step from its k-point to the true top, and the gap of 3.9 eV is DD-RSH-CAM's by our DFT code. These values leave out spin–orbit coupling, which hardly changes the ground state's gap. DD-RSH-CAM's share of exact exchange falls from 100% at short range to 23% at long range, which is the inverse of the crystal's electronic permittivity, and is half way between at 0.3 Å.", "Only its likeliest places were calculated, so a lower one may have been missed. Only the nearest neighbours are listed, so longer bonds may be left out.", "The remaining notes are on the crystal's structure and ground state.", "The gap of an oxide of Zn, Cd, In or tetravalent Sn in r²SCAN is often half the real one."], "caution": "Some of these results are doubtful; see the notes after them.", "values": {"host_band_gap_eV": 3.94, "stable_charges": [1, 0], "transition_levels": [{"charges": "+1/0", "above_valence_band_eV": 3.93, "below_conduction_band_eV": 0.01, "kind": "shallow donor"}]}, "structure": {"cell": {"a": 9.479, "c": 9.016}, "sites": [["In", "18f", 0.0361, 0.2507, 0.6447], ["Te", "3a", 0, 0, 0], ["O", "18f", 0.0221, 0.2207, 0.3962], ["O", "18f", 0.0272, 0.1839, 0.8842]], "relaxed_in": "r²SCAN", "starting_structure": "a calculated one from the Materials Project"}, "ground_state": {"method": "r²SCAN", "program": "our DFT code", "energy_above_hull_meV_per_atom": 4, "magnetic_order": "none"}, "notes_on_the_results": {"notes": ["As the Fermi level rises through the gap, the defect's charge goes from +1 to 0. (+1/0) is shallow: no deeper state of its electron was found, and a hydrogen-like model with a calculated band mass of 0.22 free-electron masses binds it by roughly 0.014 eV. No negative state was found to be stable in the gap.", "Counting from the valence-band top, the study from r²SCAN's energies, in HSE06's gap of 2.9 eV, has (+1/0) shallow, about 0.014 eV from the conduction-band bottom by a hydrogen-like model.", "At a charge of +1, it has 1 O at 0.99 Å.", "In DD-RSH-CAM some of the charge is in a band at a charge of 0, so that state is left out.", "These further numbers aren't settled. A state at a charge of 0 isn't counted, since some of the charge is in a band. If it is counted, then by DD-RSH-CAM's own states, at +1, 0 and −1, (+1/0) lies 0.57 eV inside the conduction band. The energy of so spread an electron depends on the cell. At its one k-point, the perfect crystal's lowest empty level lies 1.06 eV above the conduction-band bottom, and the electron gains up to 0.42 eV by exchange with itself.", "A shallow level's depth isn't the hybrid's own, since the model takes its mass and permittivity from the study in r²SCAN. In our tests on nine oxides of Zn, Cd or main-group metals, DD-RSH-CAM's gap was always wider than the measured one, by 0.7 eV on average. So this gap may be too wide, and levels may lie nearer one edge or both than is given."]}, "run_times": {"this_property": ["Our DFT code, r²SCAN DFPT permittivity and Born charges with their ground state (19 atoms, 81 k-points, further k-points of its own for the field's response): 46 s on 16 vCPUs (AMD EPYC).", "Our DFT code, RPA@r²SCAN dielectric matrix at one q-point with its ground state (19 atoms, 4 k-points, 976 empty bands, 150 eV screening cutoff): 17 s on 16 vCPUs (AMD EPYC).", "Our DFT code, DD-RSH-CAM single point (19 atoms, 54 k-points): 69 s on 16 vCPUs (AMD EPYC).", "Our DFT code, DD-RSH-CAM's screened stand-in single point with band energies (19 atoms, 54 k-points, bands at 2 k-points): 1.7 min on 16 vCPUs (AMD EPYC).", "Our DFT code, HSE06 single point with band energies (19 atoms, 54 k-points, bands at 2 k-points): 71 s on 16 vCPUs (AMD EPYC).", "Our DFT code, r²SCAN single point with band energies (19 atoms, 100 k-points, bands at 4 k-points): 13 s on 4 vCPUs (AMD EPYC).", "Our DFT code, r²SCAN DFPT Γ-point phonons, permittivity and Born charges with their ground state (19 atoms, 81 k-points, further k-points of its own for the field's response): 58 s on 16 vCPUs (AMD EPYC).", "pydefect, finite-size charge corrections, 14 runs: 2 to 3 s each on 4 vCPUs (AMD EPYC), summing to 36 s.", "Its runs, timed or not, include those on the perfect crystal, and the semilocal search for the defect's structures."]}}